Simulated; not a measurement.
{"formula": "LaPdBi", "space_group": "F-43m", "property": "point defect", "of": {"defect": "Te on Bi's site"}, "method": {"name": "DD-RSH-CAM supercell at one k-point, with the atoms held where r²SCAN+rVV10 left them after a search in PBEsol, and corrected for its size", "program": "VASP 6.6.1, with our DFT code for the band gap and the permittivities, and pydefect 0.10.1 for the correction", "known_error": "Seventeen donors' levels were 0.19 eV from measured ones on average, but the six deeper than 0.1 eV were 0.4 off and the worst 1.7."}, "notes": ["Charges from +1 to −1 were calculated, in a supercell of 48 atoms whose images lie 11.9 Å apart. There, at one mean-value k-point, away from Γ, VASP relaxed ten defect structures with PBEsol, and then, with r²SCAN+rVV10, the best at each charge that the defect held. A relaxation stops, often at its first step in the second functional, once it is predicted to gain under 4 meV more in the first or 8 meV in the second, and that gain is counted. One that runs out of steps may have up to 50 meV left. The size correction (after Kumagai and Oba) uses a static permittivity of 21.", "Only the nearest neighbours are listed, so longer bonds may be left out.", "A shallow level's depth isn't the hybrid's own, since the model takes its mass and permittivity from the study in r²SCAN.", "The remaining notes are on the crystal's structure and ground state.", "The ground state's two gaps alone don't show whether spin–orbit coupling has inverted the bands.", "Without spin–orbit coupling, the gap in r²SCAN+rVV10 of a compound of Pb, Bi or Po can be far wider than the real one, as it is in PbTe and Bi₂Te₃.", "With spin–orbit coupling a gap in r²SCAN+rVV10 is usually too narrow, unless the bands are inverted, so it needn't be nearer the real one than the gap without."], "caution": "Some of these results are doubtful; see the notes after them.", "structure": {"cell": {"a": 6.888}, "sites": [["La", "4a", 0, 0, 0], ["Pd", "4c", 0.25, 0.25, 0.25], ["Bi", "4b", 0.5, 0.5, 0.5]], "relaxed_in": "r²SCAN+rVV10", "starting_structure": "a calculated one from the Materials Project"}, "values": {"host_band_gap_eV": 0.26, "stable_charges": [1, 0], "transition_levels": [{"charges": "+1/0", "above_valence_band_eV": 0.25, "below_conduction_band_eV": 0.01, "kind": "shallow donor"}]}, "ground_state": {"method": "r²SCAN+rVV10", "program": "our DFT code", "energy_above_hull_meV_per_atom": 0, "magnetic_order": "none"}, "notes_on_the_results": {"notes": ["VASP then ran DD-RSH-CAM on two of the defect's structures and on the perfect cell, with the atoms held. Those are the states that were stable in r²SCAN or might become so, and the hybrid hasn't tested any other charge. The valence-band top is the perfect cell's highest level, moved by r²SCAN's step from its k-point to the true top, and the gap of 0.3 eV is DD-RSH-CAM's by our DFT code. These values leave out spin–orbit coupling, which narrows the ground state's gap by 0.19 eV. DD-RSH-CAM's share of exact exchange falls from 100% at short range to 5% at long range, which is the inverse of the crystal's electronic permittivity, and is half way between at 0.4 Å. Where a band edge is made of d levels whose shell isn't full, DD-RSH-CAM's gap can be far too wide: by 1 to 3 eV in the monoxides from MnO to NiO (Liu et al., 2020, J. Phys.: Condens. Matter 32, 015502). In our tests it is 0.7 eV too wide in TiO₂, whose shell is empty, and in LiCoO₂, whose cobalt has no moment, it is 6.5 eV where HSE06 gives 4.2.", "As the Fermi level rises through the gap, the defect's charge goes from +1 to 0. (+1/0) is shallow: no deeper state of its electron was found, and a hydrogen-like model with a calculated band mass of 0.43 free-electron masses binds it by roughly 0.013 eV. No negative state was found to be stable in the gap.", "Counting from the valence-band top, the study from r²SCAN+rVV10's energies, in HSE06's gap of 0.5 eV, has (+1/0) shallow, about 0.013 eV from the conduction-band bottom by a hydrogen-like model.", "At a charge of +1, it has 4 Pd at 2.99 Å and 6 La at 3.45 Å, where Bi had 4 Pd at 2.98 Å and 6 La at 3.44 Å.", "In DD-RSH-CAM some of the charge is in a band at a charge of 0, so that state is left out.", "Much of the conduction-band bottom lies on La, whose 4f levels r²SCAN+rVV10 misplaces, so the defect's levels are less sure than usual. This method can miss carriers that trap themselves on low-spin Co in its oxides, so it may miss one on Pd here, and a shallow level may in truth be deep. At a charge of −1 the extra electrons spread widely from each of the search's usual starting structures that settled in PBEsol, whose conduction band lies too low. So four distorted starting structures were relaxed again at a k-point where that band lies 0.49 eV higher. None gave a settled structure with those electrons localised in the gap. A DX centre isn't ruled out.", "These further numbers aren't settled. A state at a charge of 0 isn't counted, since some of the charge is in a band. If it is counted, then by DD-RSH-CAM's own states, at +1 and 0, (+1/0) lies 0.11 eV below the conduction-band bottom. The energy of so spread an electron depends on the cell. At its one k-point, the perfect crystal's lowest empty level lies 0.09 eV above the conduction-band bottom, and the electron gains up to 0.09 eV by exchange with itself."]}, "run_times": {"this_property": ["Our DFT code, r²SCAN DFPT permittivity and Born charges with their ground state (3 atoms, 8×8×8 k-mesh, 12×12×12 k-mesh for the density and further k-points of its own for the field's response): 72 s on 4 vCPUs (AMD EPYC).", "Our DFT code, RPA@r²SCAN dielectric matrix at one q-point with its ground state (3 atoms, 2×2×2 k-mesh, 733 empty bands, 150 eV screening cutoff): 14 s on 4 vCPUs (Intel Xeon).", "Our DFT code, DD-RSH-CAM single point (3 atoms, 6×6×6 k-mesh): 16 s on 16 vCPUs (Intel Xeon).", "Our DFT code, DD-RSH-CAM's screened stand-in single point with band energies (3 atoms, 6×6×6 k-mesh, bands at 1 k-point): 31 s on 16 vCPUs (Intel Xeon).", "Our DFT code, r²SCAN single point, 2 runs (3 atoms): 5 s (5×5×5 k-mesh) and 5 s (8×8×8 k-mesh) on 4 vCPUs (AMD EPYC).", "Our DFT code, r²SCAN single point with band energies, 2 runs (3 atoms, 7×7×7 k-mesh): 4 s (bands at 8 k-points) and 7 s (bands at 69 k-points) on 4 vCPUs (AMD EPYC).", "Our DFT code, HSE06 single point with band energies (3 atoms, 6×6×6 k-mesh, bands at 1 k-point): 10 s on 16 vCPUs (AMD EPYC).", "Our DFT code, r²SCAN single point with band energies (3 atoms, 6×6×6 k-mesh, bands at 4 k-points): 3 s on 4 vCPUs (Intel Xeon).", "Our DFT code, r²SCAN DFPT Γ-point phonons, permittivity and Born charges with their ground state (3 atoms, 8×8×8 k-mesh, 12×12×12 k-mesh for the density and further k-points of its own for the field's response): 52 s on 4 vCPUs (Intel Xeon).", "pydefect, finite-size charge corrections, 10 runs: 2 to 3 s each on 4 vCPUs (AMD EPYC), summing to 24 s.", "Its runs, timed or not, include those on the perfect crystal, and the semilocal search for the defect's structures."]}}